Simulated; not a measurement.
{"formula": "Sc2MgAg3", "space_group": "P4/mmm", "property": "relaxed structure and formation energy", "method": {"name": "r²SCAN", "program": "dft", "known_error": "On alloys and other crystals with few anions or none in our tests, it missed measured formation enthalpies by 0.05 eV per atom and volumes by 1.5% on average. Its competing phases and elements may have used any of our builds. Put on one zero, their energies agreed within 0.13 meV per atom in nine of ten, but about one magnetic run in fifty ended in another state."}, "notes": ["A learned potential took the relaxation's first steps, and DFT finished it. No distortion of lower symmetry was looked for, except any that an order of spins or orbitals brings, so the crystal may be unstable against one.", "The hull is built from a list of measured and predicted phases of these elements, in the same method. Most of those were relaxed by a learned potential and then loosely by DFT, which in a few left the potential's cell as it was.", "In our tests the cohesive energies of 22 transition metals missed by 0.4 eV per atom on average, and a compound carries its elements' errors in proportion.", "The states at the Fermi level are averaged over about 0.1 eV.", "A label such as Ag1 counts that element's sites, in the structure's order.", "The formation energy is relative to hcp Sc (ferromagnetic in r²SCAN, unlike the real metal; the moments lower that metal by about 40 meV per Sc atom), hcp Mg and fcc Ag.", "Our list of phases has no other structure of this formula, so none was compared."], "structure": {"cell": {"a": 3.381, "c": 10.161}, "sites": [["Sc", "2g", 0, 0, 0.33], ["Mg", "1a", 0, 0, 0], ["Ag", "1d", 0.5, 0.5, 0.5], ["Ag", "2h", 0.5, 0.5, 0.1622]], "relaxed_in": "r²SCAN", "before_relaxation": {"source": "a calculated one from the Alexandria database", "space_group": "P4/mmm", "cell": {"a": 3.4, "c": 10.234}, "sites": [["Sc", "2g", 0, 0, 0.3299], ["Mg", "1a", 0, 0, 0], ["Ag", "1d", 0.5, 0.5, 0.5], ["Ag", "2h", 0.5, 0.5, 0.1628]]}}, "values": {"formation_energy_eV_per_atom": -0.248, "energy_above_hull_meV_per_atom": 16, "cohesive_energy_eV_per_atom": 3.31, "band_gap_eV": 0.0, "states_at_fermi_level_per_eV_per_atom": 0.69, "unenhanced_sommerfeld_coefficient_mJ_per_K2_per_mol_of_atoms": 1.62, "density_g_per_cm3": 6.26, "volume_Å3_per_atom": 19.35, "magnetic_order": "none", "dimensions_of_bonding": 3, "is_polar": false, "nearest_neighbours_Å": {"Mg–Ag": 2.9, "Sc–Ag": 2.94}, "neighbours": {"Sc": "8 Ag (4 at 2.94 and 4 at 2.95 Å), 1 Mg at 3.35 Å and 5 Sc (4 at 3.38 and 1 at 3.45 Å)", "Mg": "8 Ag at 2.90 Å, 2 Sc at 3.35 Å and 4 Mg at 3.38 Å", "Ag1": "8 Sc at 2.95 Å and 6 Ag (4 at 3.38 and 2 at 3.43 Å)", "Ag2": "4 Mg at 2.90 Å, 4 Sc at 2.94 Å and 6 Ag (1 at 3.30, 4 at 3.38 and 1 at 3.43 Å)"}, "lowest_mixture_of_other_formulas": [{"formula": "ScMgAg2", "space_group": "Fm-3m", "share_of_atoms": 0.667, "formation_energy_eV_per_atom": -0.263, "structure_is_from": "the Materials Project"}, {"formula": "ScAg", "space_group": "Pm-3m", "share_of_atoms": 0.333, "formation_energy_eV_per_atom": -0.266, "structure_is_from": "the Materials Project"}], "energy_above_that_mixture_meV_per_atom": 16}, "notes_on_the_results": {"notes": ["The relaxed crystal is itself among the listed phases, one from Alexandria.", "No lower state came from starting with parallel or opposed spins."]}, "run_times": {"relaxation_and_ground_state": ["The learned potential PET-MAD, first guess at the structure, which DFT may not use (6 atoms): 12 s on 4 vCPUs (Intel Xeon).", "r²SCAN single point, 11 runs: from 8 s (6 atoms, 288 k-points, light settings) to 28 s (12 atoms, 144 k-points, spin-polarised, light settings) on 4 vCPUs (AMD EPYC), summing to 2.8 min.", "r²SCAN relaxation (6 atoms, 324 k-points, 4 steps): 16 s on 4 vCPUs (AMD EPYC).", "r²SCAN relaxation (6 atoms, 726 k-points, 4 steps): 8 s on 16 vCPUs (AMD EPYC).", "r²SCAN single point with band energies (6 atoms, 384 k-points, bands at 196 k-points): 15 s on 4 vCPUs (AMD EPYC).", "Together these used 16 vCPU-minutes."]}}